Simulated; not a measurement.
{"material": "amorphous SiO₂/largely crystalline HfO₂ with an oxide layer of 50% Nb and 50% Ti", "family": "dipole layers between amorphous silica and largely crystalline hafnia", "design": {"dopant": "Nb", "codopant": "Ti", "share": 50}, "added_cations_1e14_per_cm2": {"Nb": 3.63, "Ti": 3.63}, "method": "Learned potentials made this structure. NEP89 quenched the two films, and PET-MAD relaxed them, and then, with every mass set to 25 u, melted the middle of the stack at 5000 K, held it at 3200 K for 4.5 ps, cooled it to 1400 K in 9 ps and then to 100 K, and relaxed it. r²SCAN at 500 eV (PAW, Γ point, dipole correction) then relaxed it for up to 12 steps, towards 0.12 eV/Å. Atoms tagged 0 stayed where the potentials put them, and those tagged 2 moved as one body. The undoped stacks' and crystalline oxides' values were calculated beforehand in the DFT code, with the same PAW files. A threshold shift is the vacuum step of a blank, which is the same stack with a layer of HfO₂, less this stack's.", "check_against_measurements": "This method missed its check: for six elements, differences between mean shifts were 0.32 V off, where 0.25 was allowed and predicting no change gives 0.44. That supports a large change's direction, and not its size. The other quantities are unchecked. No measured shift was compared for Nb. Measured with Ti alone, in other stacks: about +0.25 V for 1 nm of its oxide (Maeng et al., Applied Physics Letters 96, 082905, 2010).", "limits": "There is no silicon channel, gate metal or fixed charge, and the layer was put at the interface by hand. The potentials have no explicit long-range electrostatics. PET-MAD's energies favour large dipoles more than r²SCAN's do, so it probably exaggerates differences between layers. The slab's free faces can set its gap. The melt's height is fixed by an assumed volume for each oxide, which the added thickness mostly repeats.", "note": "This is one small glass. Its step scatters from glass to glass by 0.6 to 1.2 V, depending on the layer, so only the mean of many is a prediction. A state's shares are as the DFT code divides it among the atoms, and another division would give other shares.", "zero_of_the_shifts": "The blank only adds HfO₂ to HfO₂, which should shift nothing, yet its vacuum step lies 0.26 ± 0.05 V from that of the stack with no layer, for an unknown cause. So the zero of these shifts is unsure by about that much, and those from the blank were mostly more negative than the measured ones. This layer's mean shift is negative from the blank and positive from the stack with no layer, so the calculation doesn't show which way it moves a threshold.", "threshold_shift_of_all_cells_V": {"mean": -0.101, "standard_error": 0.06, "cells": 127, "mean_from_the_stack_with_no_layer": 0.162}, "r2SCAN": {"vacuum_step_hafnia_less_silica_eV": -1.975, "slab_gap_eV": 3.217, "highest_filled_state_shares": {"O": 0.94, "Si": 0.01, "Hf": 0.0, "Nb": 0.01, "Ti": 0.03}, "lowest_empty_state_shares": {"O": 0.22, "Si": 0.0, "Hf": 0.05, "Nb": 0.02, "Ti": 0.71}, "threshold_shift_V": -0.028, "largest_force_left_eV_per_angstrom": 0.113, "dopants": {"Nb": {"effective_coordination_number": 4.72, "oxygen_bond_angstrom": 1.916, "share_of_its_oxygens_on_Si": 0.5, "share_of_its_oxygens_on_Hf": 0.35}, "Ti": {"effective_coordination_number": 5.22, "oxygen_bond_angstrom": 1.937, "share_of_its_oxygens_on_Si": 0.3, "share_of_its_oxygens_on_Hf": 0.55}}, "Si_O_Si_bridges": 39, "oxygens_on_one_Si": 18, "O_O_bonds": 0}, "structure_from_the_learned_potentials": {"cell_angstrom": [10.5, 10.5, 30.0], "elements": "O O Si O Si Si Si O O O O Si O O O O O O O Si O Si O Si O Si Si O O Si O Si O O O O O Si O O Si O Si Si O O Si O O O O Si Si O O O Si O Si O O O O O O O O Si O Si Si O Hf O O Hf O Hf O O Hf O Hf O O O O O Hf Hf O O Hf O O O O Hf O O Hf O O O O O O O Hf Hf O O O O Hf O Hf O Hf Hf O O Hf Hf Hf O O Hf O O Hf O Hf O O O O Hf O Hf O O O O O Nb O O O O Nb O O Ti O O O Ti O O O Nb Nb O Ti Ti O O O O", "tags": "01110001101101101001010101101101101111000100010111111011000110001001110122111111122221211221121121211211112212212122222112221121222221112211212111111111111111111111111111", "positions_angstrom": [[1.367, 3.552, 9.253], [3.272, 4.938, 10.432], [6.798, 4.987, 9.768], [1.352, 6.03, 17.47], [2.68, 0.043, 7.458], [1.785, 3.06, 7.756], [7.221, 2.867, 6.141], [5.818, 0.259, 11.02], [10.132, 9.217, 12.363], [1.906, 1.447, 7.69], [5.696, 2.786, 12.174], [5.455, 1.183, 12.312], [5.672, 4.278, 8.845], [1.282, 9.242, 14.686], [3.925, 5.857, 12.658], [3.459, 10.0, 8.804], [2.464, 3.482, 16.533], [0.466, 3.497, 6.831], [2.461, 7.602, 8.783], [2.353, 1.169, 12.408], [6.526, 1.433, 5.74], [0.225, 6.309, 11.955], [8.234, 2.994, 7.494], [7.224, 9.953, 10.817], [9.153, 5.465, 6.764], [4.203, 6.137, 11.097], [8.052, 1.052, 13.156], [6.089, 9.77, 6.974], [8.303, 0.39, 11.666], [4.889, 9.614, 16.348], [8.081, 5.749, 9.082], [0.759, 9.138, 11.166], [0.866, 4.897, 11.519], [5.876, 3.805, 6.354], [1.868, 1.124, 13.987], [1.104, 7.525, 11.273], [5.821, 5.983, 10.685], [1.955, 3.984, 10.726], [10.291, 7.312, 8.077], [7.688, 7.738, 7.552], [4.943, 3.433, 7.665], [9.004, 0.505, 14.41], [8.811, 6.591, 7.884], [9.366, 3.856, 6.611], [3.839, 0.305, 6.31], [3.87, 7.729, 10.797], [5.399, 0.698, 6.706], [2.128, 2.593, 11.618], [9.132, 6.383, 11.787], [7.324, 8.445, 11.376], [3.921, 0.91, 12.58], [8.94, 1.118, 15.969], [7.076, 3.673, 12.318], [5.242, 8.067, 8.764], [7.509, 3.948, 10.771], [10.174, 2.159, 16.304], [3.756, 8.474, 9.335], [8.5, 3.417, 5.222], [6.584, 8.789, 8.142], [6.487, 0.7, 13.492], [0.446, 6.692, 13.592], [1.533, 9.385, 7.161], [3.312, 3.668, 7.455], [7.314, 9.8, 9.19], [1.654, 0.546, 16.667], [0.505, 9.265, 9.554], [5.182, 1.82, 7.897], [2.172, 0.027, 15.186], [8.187, 2.674, 13.015], [3.967, 4.154, 16.415], [1.046, 8.33, 8.34], [1.752, 10.378, 11.575], [8.376, 9.707, 23.244], [4.878, 0.642, 24.771], [6.358, 6.668, 19.117], [1.407, 10.192, 18.808], [3.272, 9.695, 19.331], [4.724, 5.482, 19.553], [8.254, 6.878, 20.796], [4.943, 9.444, 21.121], [10.272, 2.648, 20.626], [10.123, 5.575, 22.962], [1.372, 4.456, 23.248], [3.126, 0.319, 22.959], [3.124, 5.566, 22.953], [8.358, 6.899, 17.476], [10.126, 0.324, 22.951], [8.736, 0.098, 17.186], [8.047, 5.572, 19.108], [6.626, 7.042, 24.344], [1.374, 0.641, 24.772], [1.282, 9.342, 20.893], [5.054, 0.123, 19.263], [1.371, 3.083, 24.722], [6.346, 4.142, 19.138], [8.276, 7.703, 14.01], [4.871, 3.084, 24.726], [10.383, 7.42, 17.546], [3.124, 3.04, 22.766], [3.096, 6.796, 19.142], [6.722, 2.843, 20.678], [8.373, 5.894, 24.778], [10.367, 1.112, 19.04], [1.243, 4.237, 21.09], [6.397, 6.334, 15.601], [1.397, 1.671, 21.141], [10.124, 8.298, 22.765], [6.625, 8.296, 22.761], [6.574, 8.046, 20.669], [10.126, 7.045, 24.35], [4.875, 5.893, 24.767], [4.79, 6.921, 21.011], [10.126, 3.048, 22.764], [8.372, 4.155, 20.857], [3.126, 7.039, 24.341], [3.125, 8.292, 22.757], [10.126, 1.791, 24.346], [6.627, 0.323, 22.954], [6.626, 1.789, 24.349], [3.002, 2.732, 20.658], [8.5, 9.397, 21.073], [8.376, 0.641, 24.772], [1.375, 9.706, 23.243], [3.125, 1.789, 24.35], [10.07, 7.853, 20.758], [4.892, 4.164, 21.165], [8.374, 8.336, 24.717], [3.122, 8.161, 20.702], [4.874, 8.334, 24.715], [8.377, 3.083, 24.719], [4.874, 4.451, 23.247], [6.626, 5.571, 22.956], [8.375, 4.458, 23.249], [9.636, 8.267, 15.88], [5.058, 0.393, 17.313], [10.016, 8.936, 18.978], [1.377, 8.335, 24.716], [4.876, 9.705, 23.243], [6.732, 9.493, 19.213], [8.537, 0.089, 19.272], [1.377, 5.894, 24.773], [6.957, 1.622, 18.822], [6.62, 3.044, 22.768], [7.565, 2.026, 15.912], [4.839, 1.73, 20.437], [6.882, 2.911, 17.397], [0.414, 3.63, 18.793], [3.007, 4.275, 19.347], [2.401, 1.664, 18.765], [4.149, 5.486, 17.345], [10.243, 8.347, 14.058], [8.45, 1.588, 20.754], [1.415, 6.819, 20.872], [7.519, 7.657, 15.855], [6.868, 5.105, 13.051], [5.803, 7.487, 13.299], [3.431, 7.012, 15.285], [3.031, 7.142, 17.121], [10.11, 6.215, 19.289], [5.066, 3.123, 17.013], [4.381, 4.41, 14.896], [1.181, 2.486, 17.466], [4.83, 6.232, 14.296], [6.351, 9.074, 15.848], [7.409, 6.98, 12.469], [1.486, 5.47, 19.516], [1.623, 8.545, 17.562], [4.344, 8.393, 17.305], [3.728, 10.034, 15.263], [8.238, 4.132, 17.574]]}, "structure_after_r2SCAN": {"cell_angstrom": [10.5, 10.5, 30.0], "elements": "O O Si O Si Si Si O O O O Si O O O O O O O Si O Si O Si O Si Si O O Si O Si O O O O O Si O O Si O Si Si O O Si O O O O Si Si O O O Si O Si O O O O O O O O Si O Si Si O Hf O O Hf O Hf O O Hf O Hf O O O O O Hf Hf O O Hf O O O O Hf O O Hf O O O O O O O Hf Hf O O O O Hf O Hf O Hf Hf O O Hf Hf Hf O O Hf O O Hf O Hf O O O O Hf O Hf O O O O O Nb O O O O Nb O O Ti O O O Ti O O O Nb Nb O Ti Ti O O O O", "tags": "01110001101101101001010101101101101111000100010111111011000110001001110122111111122221211221121121211211112212212122222112221121222221112211212111111111111111111111111111", "positions_angstrom": [[1.367, 3.552, 9.253], [3.274, 4.942, 10.406], [6.797, 4.992, 9.756], [1.319, 6.092, 17.404], [2.68, 0.043, 7.458], [1.785, 3.06, 7.756], [7.221, 2.867, 6.141], [5.777, 0.219, 11.014], [10.082, 9.228, 12.312], [1.906, 1.447, 7.69], [5.671, 2.77, 12.125], [5.42, 1.17, 12.287], [5.672, 4.278, 8.845], [1.225, 9.282, 14.645], [3.91, 5.86, 12.63], [3.459, 10.0, 8.804], [2.42, 3.544, 16.453], [0.466, 3.497, 6.831], [2.461, 7.602, 8.783], [2.33, 1.187, 12.388], [6.526, 1.433, 5.74], [0.224, 6.321, 11.953], [8.234, 2.994, 7.494], [7.2, 9.949, 10.806], [9.153, 5.465, 6.764], [4.195, 6.142, 11.072], [8.014, 1.068, 13.126], [6.089, 9.77, 6.974], [8.261, 0.407, 11.642], [4.854, 9.647, 16.275], [8.081, 5.749, 9.082], [0.746, 9.147, 11.159], [0.876, 4.914, 11.519], [5.876, 3.805, 6.354], [1.838, 1.169, 13.958], [1.103, 7.537, 11.273], [5.819, 5.989, 10.676], [1.954, 3.996, 10.715], [10.291, 7.312, 8.077], [7.688, 7.738, 7.552], [4.943, 3.433, 7.665], [8.98, 0.53, 14.363], [8.811, 6.591, 7.884], [9.366, 3.856, 6.611], [3.839, 0.305, 6.31], [3.864, 7.736, 10.796], [5.399, 0.698, 6.706], [2.13, 2.612, 11.603], [9.128, 6.377, 11.775], [7.322, 8.44, 11.352], [3.891, 0.907, 12.562], [8.914, 1.177, 15.903], [7.036, 3.671, 12.297], [5.242, 8.067, 8.764], [7.5, 3.96, 10.767], [10.159, 2.206, 16.219], [3.756, 8.474, 9.335], [8.5, 3.417, 5.222], [6.584, 8.789, 8.142], [6.454, 0.708, 13.472], [0.412, 6.714, 13.586], [1.533, 9.385, 7.161], [3.312, 3.668, 7.455], [7.314, 9.8, 9.19], [1.627, 0.595, 16.62], [0.505, 9.265, 9.554], [5.182, 1.82, 7.897], [2.126, 0.058, 15.139], [8.148, 2.687, 12.999], [3.932, 4.186, 16.356], [1.046, 8.33, 8.34], [1.727, 10.392, 11.568], [8.348, 9.81, 23.149], [4.85, 0.746, 24.676], [6.338, 6.746, 19.038], [1.379, 10.263, 18.72], [3.24, 9.78, 19.247], [4.7, 5.564, 19.461], [8.223, 6.971, 20.72], [4.912, 9.537, 21.026], [10.24, 2.735, 20.541], [10.095, 5.678, 22.868], [1.343, 4.559, 23.153], [3.098, 0.422, 22.864], [3.096, 5.67, 22.858], [8.334, 6.936, 17.398], [10.098, 0.428, 22.856], [8.698, 0.162, 17.116], [8.024, 5.645, 19.035], [6.597, 7.146, 24.25], [1.345, 0.744, 24.677], [1.25, 9.424, 20.804], [5.023, 0.208, 19.173], [1.343, 3.187, 24.627], [6.312, 4.219, 19.043], [8.249, 7.712, 13.965], [4.842, 3.188, 24.631], [10.348, 7.487, 17.473], [3.095, 3.144, 22.671], [3.063, 6.866, 19.059], [6.693, 2.93, 20.591], [8.344, 5.998, 24.683], [10.342, 1.2, 18.956], [1.21, 4.325, 21.005], [6.38, 6.337, 15.554], [1.363, 1.759, 21.055], [10.096, 8.401, 22.67], [6.596, 8.399, 22.666], [6.542, 8.129, 20.579], [10.097, 7.148, 24.255], [4.847, 5.997, 24.672], [4.758, 7.012, 20.919], [10.098, 3.152, 22.669], [8.338, 4.248, 20.782], [3.098, 7.143, 24.246], [3.097, 8.396, 22.662], [10.098, 1.895, 24.251], [6.598, 0.427, 22.859], [6.598, 1.893, 24.254], [2.971, 2.81, 20.567], [8.482, 9.491, 20.988], [8.348, 0.745, 24.677], [1.347, 9.81, 23.148], [3.097, 1.893, 24.255], [10.041, 7.937, 20.675], [4.873, 4.264, 21.073], [8.346, 8.44, 24.623], [3.093, 8.242, 20.609], [4.846, 8.438, 24.62], [8.349, 3.186, 24.625], [4.846, 4.555, 23.152], [6.598, 5.674, 22.861], [8.347, 4.562, 23.155], [9.58, 8.338, 15.834], [5.032, 0.436, 17.222], [9.975, 9.012, 18.89], [1.349, 8.438, 24.621], [4.848, 9.809, 23.148], [6.702, 9.578, 19.134], [8.508, 0.173, 19.188], [1.349, 5.997, 24.678], [6.93, 1.697, 18.734], [6.592, 3.148, 22.674], [7.551, 2.1, 15.844], [4.817, 1.819, 20.351], [6.858, 2.993, 17.322], [0.394, 3.715, 18.716], [2.979, 4.356, 19.275], [2.379, 1.741, 18.685], [4.11, 5.532, 17.268], [10.19, 8.372, 14.013], [8.415, 1.682, 20.669], [1.393, 6.904, 20.791], [7.48, 7.685, 15.789], [6.822, 5.096, 13.037], [5.792, 7.492, 13.258], [3.389, 7.043, 15.221], [2.994, 7.196, 17.044], [10.08, 6.298, 19.228], [5.023, 3.16, 16.968], [4.375, 4.428, 14.84], [1.143, 2.554, 17.4], [4.805, 6.248, 14.258], [6.305, 9.1, 15.756], [7.383, 6.962, 12.422], [1.46, 5.553, 19.433], [1.593, 8.598, 17.496], [4.322, 8.439, 17.249], [3.677, 10.054, 15.204], [8.256, 4.167, 17.551]]}, "run_times": ["melt and quench of 2 cells with the learned potential PET-MAD, 64 runs (170 atoms): 3,146 to 6,176 s each on 4 vCPUs (AMD EPYC, Intel Xeon).", "r²SCAN relaxation, 128 runs (170 atoms): 121 to 944 s each on 16 vCPUs (AMD EPYC, Intel Xeon).", "HSE06 single point, 4 runs (170 atoms): 525 to 1,645 s each on 16 vCPUs (AMD EPYC, Intel Xeon)."]}